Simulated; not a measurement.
{"formula": "MnInCrO4", "space_group": "Imma", "property": "band gap", "method": {"name": "HSE06, without phonons or spin–orbit coupling", "program": "dft", "known_error": "In our tests on 44 magnetic insulators of 3d metals, HSE06 missed the measured gap, mostly an edge of absorption, by 0.7 eV on average, and was usually too wide."}, "notes": ["Whether the gap is direct is judged in the zone of the magnetic cell, which is twice as large as the crystal's primitive cell and folds its bands.", "Excitations within a partly filled d shell can absorb light far below this gap.", "HSE06 with spin–orbit coupling isn't set up here for magnets.", "Spin–orbit coupling, which is left out, may change this gap.", "The remaining notes are on the crystal's structure and ground state.", "r²SCAN+U can choose the wrong magnetic order, or give one to a crystal that really has none."], "structure": {"cell": {"a": 6.075, "b": 6.29, "c": 8.777}, "sites": [["Mn", "4e", 0, 0.25, 0.6263], ["In", "4a", 0, 0, 0], ["Cr", "4c", 0.25, 0.25, 0.25], ["O", "8h", 0, 0.0344, 0.247], ["O", "8i", 0.2393, 0.25, 0.021]], "relaxed_in": "r²SCAN+U (U = 1.7 eV on Mn and 1 eV on Cr)", "starting_structure": "a calculated one from the Alexandria database"}, "values": {"band_gap_eV": 3.42, "gap_type": "indirect, but nearly direct", "least_direct_gap_eV": 3.44, "band_gap_with_spin_orbit_eV": null, "sizes_of_the_largest_moments_within_atomic_spheres_μB": {"Mn": 4.08, "Cr": 2.5}}, "ground_state": {"method": "r²SCAN+U", "program": "dft", "energy_above_hull_meV_per_atom": 36, "band_gap_eV": 2.4, "magnetic_order": "antiferromagnetic"}, "run_times": {"this_property": ["HSE06 single point with band energies (28 atoms, 24 k-points, bands at 4 k-points, spin-polarised): 1.9 min on 16 vCPUs (AMD EPYC)."]}}